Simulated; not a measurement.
{"formula": "NaCeCu2F8", "space_group": "I422", "property": "altermagnetism and spin splitting", "method": {"name": "r²SCAN+U (U = 1 eV on Ce)", "program": "dft", "known_error": "Its classing of a given order agreed with a second analysis for all 137 antiferromagnets in our tests, so it is as sure as the calculated order and structure."}, "notes": ["These values belong to the calculated collinear order, which may well not be the real one, and another order would have others.", "The remaining notes are on the crystal's structure and ground state.", "r²SCAN+U can choose the wrong magnetic order, or give one to a crystal that really has none."], "caution": "The crystal's structure or ground state is in some doubt; see the notes after the results.", "structure": {"cell": {"a": 5.465, "c": 10.501}, "sites": [["Na", "2a", 0, 0, 0], ["Ce", "2b", 0, 0, 0.5], ["Cu", "4d", 0, 0.5, 0.25], ["F", "16k", 0.1734, 0.3194, 0.624]], "relaxed_in": "r²SCAN+U (U = 1 eV on Ce)", "starting_structure": "a guess, made by putting other elements into another crystal's structure, and relaxing or resizing it with learned potentials"}, "values": {"is_altermagnet": false, "largest_spin_moment_within_a_sphere_μB": 0.82}, "ground_state": {"method": "r²SCAN+U", "program": "dft", "energy_above_hull_meV_per_atom": 5, "magnetic_order": "antiferromagnetic"}, "notes_on_the_results": {"notes": ["In the calculated order, Cu spins are opposed in half of the Cu–Cu pairs at 3.86 Å and in all at 5.25 Å. In the calculated order, Ce spins are opposed in all of the Ce–Ce pairs at 5.46 Å and in half at 6.52 Å. The real crystal's pattern can be another.", "It isn't an altermagnet, since a translation takes one spin's atoms to the other's, which makes the two spins' bands the same at every k-point. None of the orders that were searched is one.", "The remaining notes are on the crystal's structure and ground state.", "An order of the f orbitals shifts atoms by up to 0.02 Å, which is averaged out in the structure that is given.", "The crystal has moments on Cu, which has no U, and in our tests on such compounds so narrow a gap in r²SCAN+U was typically a seventh of HSE06's."]}}